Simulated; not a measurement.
{"formula": "YFe5", "space_group": "F-43m", "property": "Bader charges", "method": {"name": "r²SCAN, with Bader's analysis of the density", "program": "our DFT code", "known_error": "In our tests on over 100 crystals, our DFT code's and VASP's mean charges of an element differed by 0.01 e in the median, and by about 0.3 e at most, in perchlorates, where our DFT code's match a calculation with all the electrons."}, "notes": ["Sites are numbered by element in the order of the structure's list, and are given only where an element's atoms differ by 0.05 e or more.", "A Bader charge is not an oxidation state: in a salt it's usually smaller, and in an alloy it also counts how the atoms share the space.", "Our own script averages the atoms' charges, and gives any maximum of the density on a bond between two like atoms of a non-metal or metalloid to those atoms.", "Electrons between the atoms, as in an electride, count as an atom's unless the density has a maximum there.", "The remaining notes are on the crystal's structure and ground state.", "r²SCAN puts the magnetic metals Cr, Fe and Co too low in energy beside many of their compounds, so one that has been made can seem unstable, most of all where that element is among its competing phases.", "r²SCAN can give a metal moments that are too large, or that the real one lacks, and can choose the wrong order."], "caution": "The crystal's structure or ground state is in some doubt; see the notes after the results.", "structure": {"cell": {"a": 7.024}, "sites": [["Y", "4a", 0, 0, 0], ["Fe", "4c", 0.25, 0.25, 0.25], ["Fe", "16e", 0.6246, 0.6246, 0.6246]], "relaxed_in": "r²SCAN", "starting_structure": "a calculated one from the Alexandria database"}, "values": {"mean_charges_e": {"Y": 1.5, "Fe": -0.3}, "charges_of_unlike_sites_e": {"Fe1": -0.02, "Fe2": -0.37}, "mean_basin_volumes_Å3": {"Y": 13.7, "Fe": 14.6}}, "ground_state": {"method": "r²SCAN", "program": "our DFT code", "energy_above_hull_meV_per_atom": 107, "magnetic_order": "ferromagnetic"}, "notes_on_the_results": {"notes": ["The remaining notes are on the crystal's structure and ground state.", "Another structure of this formula, one from the Materials Project in space group P6/mmm, lies 86 meV per atom below the crystal."]}, "run_times": {"this_property": ["Our DFT code, r²SCAN single point with Bader charges (6 atoms, 1,024 k-points, spin-polarised): 52 s on 4 vCPUs (Intel Xeon)."]}}